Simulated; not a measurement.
{"formula": "BaLaAsO", "space_group": "Pmc2_1", "property": "band gap under pressure", "method": {"name": "r²SCAN+rVV10, from cells of slightly less and more volume with the shape and atoms relaxed, at 0 K", "program": "dft", "known_error": "In our tests of r²SCAN on nine mostly stiff crystals without moments, the gap's dE/d ln V was on average 1.0 eV from the measured one and its dE/dP 7 meV per GPa, though a soft crystal's error per GPa can be many times that."}, "caution": "Some of these results are doubtful; see the notes after them.", "values": {"gap_slope_with_pressure_meV_per_GPa": -29.3, "gap_slope_with_log_volume_eV": 1.38, "least_direct_gap_slope_with_log_volume_eV": 1.38, "hydrostatic_bulk_modulus_GPa": 47.1}, "structure": {"cell": {"a": 4.553, "b": 7.284, "c": 7.125}, "sites": [["Ba", "2a", 0, 0.1362, 0], ["La", "2b", 0.5, 0.4733, 0.3065], ["As", "2a", 0, 0.314, 0.5569], ["O", "2b", 0.5, 0.2901, 0.0389]], "relaxed_in": "r²SCAN+rVV10", "starting_structure": "a calculated one from the Open Quantum Materials Database"}, "ground_state": {"method": "r²SCAN+rVV10", "program": "dft", "energy_above_hull_meV_per_atom": 129, "band_gap_eV": 0.82, "magnetic_order": "none"}, "notes_on_the_results": {"notes": ["With 2% less and more volume (steps of 0.02 in ln V), and the shape and atoms relaxed, the pressure changes by +0.98 and −0.90 GPa, which is a bulk modulus of 47.1 GPa. Each 1% of volume changes a by 0.31%, b by 0.41% and c by 0.28%.", "The r²SCAN+rVV10 gap changes by −29 meV when squeezed and by +26 meV when stretched, so dE/d ln V is 1.38 eV and dE/dP is −29.3 meV per GPa.", "The gap stays direct, so the least direct gap has nearly the same slope.", "In this method a strain lowers the structure's energy, so it is mechanically unstable, and these results are for it with its symmetry kept.", "The remaining notes are on the crystal's structure and ground state.", "At its size, the gap in r²SCAN+rVV10 is typically 20 to 40% too narrow, by our tests, and can be under half the real one."]}, "run_times": {"this_property": ["r²SCAN+rVV10 relaxation in a fixed cell, 6 runs (8 atoms, 160 k-points): from 8 s (1 step) to 23 s (5 steps) on 16 vCPUs, summing to 98 s.", "r²SCAN+rVV10 single point with band energies, 3 runs (8 atoms, 90 k-points): from 29 s (bands at 47 k-points) to 31 s (bands at 54 k-points) on 4 vCPUs (Intel Xeon), summing to 90 s.", "Together these used 32 vCPU-minutes."]}}